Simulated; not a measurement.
{"formula": "BiCu3O2(SeO3)2Cl", "space_group": "Pmmn", "property": "the electronic and static permittivities, Born charges and optical vibrations at Γ", "method": {"name": "the dielectric response, starting from the crystal as relaxed in r²SCANh", "program": "our DFT code", "run_in": "r²SCAN+rVV10, with HSE06's ε∞", "as_run": ["A magnet's response isn't set up here in r²SCANh, so the crystal was relaxed again in r²SCAN+rVV10. Its cell is then 1.6% smaller, and its gap on the k-mesh is 1.08 eV."], "in_general": "Perturbation theory gives the electronic permittivity and, except in most magnets, the Born charges. Where it can't take the ground state's functional, another stands in. Harmonic vibrations give the ions' part. Against measurements, r²SCAN's electronic permittivity was typically 5% off (HSE06's 2%), at worst 31% high or 66% low, and the top frequency 3%. Across 120 crystals, r²SCAN's static permittivity was typically 4% off below 20, and 21% above. Our DFT code gives the electrons' response and force constants. A repeat uses VASP. Our own scripts take slopes where runs give only forces or Berry phases, impose symmetry and sum rules, find the modes, and apply Gonze and Lee's formulas.", "caveats": ["Our DFT code calculated the vibrations at Γ and the Born charges in r²SCAN+rVV10, from the forces and the Berry phases with atoms moved, for the relaxed crystal, in its magnetic order. Perturbation theory here doesn't take that functional with spin, so the electronic permittivity is HSE06's, on the same structure. In our tests HSE06's electronic permittivity was 5% below the measured one in MnO, and 7 to 25% below PBEsol+U's in four oxides."]}, "notes": ["Our DFT code calculated the vibrations at Γ and the Born charges in r²SCAN+rVV10, from the forces and the Berry phases with atoms moved, for the relaxed crystal, in its magnetic order. Perturbation theory here doesn't take that functional with spin, so the electronic permittivity is HSE06's, on the same structure. In our tests HSE06's electronic permittivity was 5% below the measured one in MnO, and 7 to 25% below PBEsol+U's in four oxides."], "caution": "Some of these results are doubtful; see the notes after them.", "structure": {"origin_choice": 2, "cell": {"a": 6.319, "b": 9.639, "c": 7.268}, "sites": [["Bi", "2a", 0.25, 0.25, 0.2411], ["Cu", "2a", 0.25, 0.25, 0.7937], ["Cu", "4c", 0, 0, 0], ["Se", "4e", 0.25, 0.556, 0.6115], ["Cl", "2b", 0.25, 0.75, 0.142], ["O", "4e", 0.25, 0.1138, 0.9907], ["O", "4e", 0.25, 0.1172, 0.5911], ["O", "8g", 0.0407, 0.5826, 0.7554]], "relaxed_in": "r²SCANh", "starting_structure": "a measured one from the Crystallography Open Database"}, "values": {"electronic_permittivity": "3.97 (in HSE06, on the structure from r²SCAN+rVV10)", "static_permittivity": null, "refractive_index": "1.993 (in HSE06, on the structure from r²SCAN+rVV10)", "birefringence": "0.09 (in HSE06, on the structure from r²SCAN+rVV10)", "lowest_optical_vibration_at_Γ_in_cm⁻¹": "15 (in r²SCAN+rVV10)", "highest_vibration_at_Γ_without_the_longitudinal_shift_in_cm⁻¹": "835 (in r²SCAN+rVV10)", "highest_vibration_at_Γ_with_the_longitudinal_shift_in_cm⁻¹": 835}, "notes_on_the_results": {"notes": ["A magnet's response isn't set up here in r²SCANh, so the crystal was relaxed again in r²SCAN+rVV10. Its cell is then 1.6% smaller, and its gap on the k-mesh is 1.08 eV.", "Electronic permittivity ε∞, with the ions held: 4.09 along a, 4.08 along b and 3.74 along c, with a mean of 3.97. Well below the gap and above the vibrations, the mean gives a refractive index of 1.993, and the birefringence is 0.090. Light that passes straight through the layers has indices of 2.021 and 2.023, which differ by 0.003.", "Born charges in e, as means over directions, with their range over an element's sites: Bi +4.95, Cu +1.76 to +1.77, Se +2.77, Cl −1.49, O −1.84 to −1.71.", "The static permittivity is too unsure to count as a result. A polar vibration, at 15 cm⁻¹, is too near zero to tell whether the crystal would distort, since for such a vibration a real frequency under 21 cm⁻¹ can't be told from an imaginary one. As calculated, the static permittivity would be 137 along a, 43.3 along b and 8.63 along c, with a mean of 63.0. The polar vibrations' mean frequency, weighted by what each adds and taken over inverse squares, is only roughly 17 cm⁻¹.", "Optical vibrations at Γ, without the longitudinal shift, run from 15 to 835 cm⁻¹, and number 87. The lowest one's kinetic energy is 74% Cl and 25% Cu, and the highest one's 89% O and 11% Se. With the field that a long polar wave brings, the highest frequency in any direction is 835 cm⁻¹.", "For comparison, the crystal was relaxed again and calculated wholly in PBEsol, with a U of 7 eV on Cu, without dispersion forces. Its volume there is 1.6% larger. That gives a mean electronic permittivity of 4.87 and no firm static one, with the lowest vibration at 69i cm⁻¹."], "on_the_method": {"caveats": ["The static permittivity is too unsure to count as a result. A polar vibration, at 15 cm⁻¹, is too near zero to tell whether the crystal would distort, since for such a vibration a real frequency under 21 cm⁻¹ can't be told from an imaginary one."]}}, "run_times": {"this_calculation": ["Our DFT code, r²SCAN+rVV10 single point (30 atoms, 24 k-points, spin-polarised): 20 s on 16 vCPUs (Intel Xeon).", "Our DFT code, r²SCAN+rVV10 relaxation, 2 runs (30 atoms, spin-polarised): 31 s (24 k-points, 8 steps) and 37 s (90 k-points, 2 steps) on 16 vCPUs.", "Our DFT code, r²SCAN+rVV10 single point with band energies, 2 runs (30 atoms, 90 k-points, spin-polarised): 50 s (bands at 8 k-points) and 52 s (bands at 58 k-points) on 16 vCPUs (Intel Xeon).", "Our DFT code, r²SCAN+rVV10 finite-difference Γ-point phonons with their ground state, 2 runs (30 atoms, spin-polarised): 53 min (72 k-points) and 91 min (224 k-points) on 16 vCPUs.", "Our DFT code, r²SCAN+rVV10 single point with Berry-phase polarisation, 31 runs (30 atoms, 144 k-points, spin-polarised): 3.2 to 14 min each on 16 vCPUs, summing to 3.9 h.", "Our DFT code, HSE06 single point (30 atoms, 24 k-points, spin-polarised): 2.3 min on 16 vCPUs (Intel Xeon).", "Our DFT code, HSE06 DFPT permittivity and Born charges with their ground state (30 atoms, 24 k-points, spin-polarised): 45 min on 32 vCPUs (Intel Xeon).", "Our DFT code, PBEsol+U single point, 2 runs (30 atoms, 24 k-points, spin-polarised): 22 to 32 s each on 4 vCPUs (AMD EPYC).", "Our DFT code, PBEsol+U search for the lowest filling of the orbitals (30 atoms, 8 k-points, spin-polarised, light settings): 2.1 min on 4 vCPUs (AMD EPYC).", "Our DFT code, PBEsol+U relaxation, 2 runs (30 atoms, spin-polarised): 27 s (24 k-points, 8 steps) and 28 s (90 k-points, 2 steps) on 16 vCPUs.", "Our DFT code, PBEsol+U single point with band energies, 3 runs (30 atoms, 90 k-points, spin-polarised): from 15 s (bands at 8 k-points) to 33 s (bands at 7 k-points) on 16 vCPUs, summing to 75 s.", "Our DFT code, PBEsol+U DFPT Γ-point phonons, permittivity and Born charges with their ground state (30 atoms, 36 k-points, 144-point k-mesh for the field's response in a reduced basis, spin-polarised): 52 min on 16 vCPUs (AMD EPYC).", "Together these used 140 vCPU-hours."]}}